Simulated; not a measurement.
{"material": "amorphous Ge₃₉S₆₁", "family": "infrared chalcogenide glasses", "design": {"base": "Ge", "second": "S", "second_percent": 61, "third": null, "third_percent": 0, "fourth": null, "fourth_percent": 0}, "nominal_atomic_percent": {"Ge": 39.0, "S": 61.0}, "method": "One cell of this glass, which learned potentials quenched from the melt and DFT then relaxed. One cell's values scatter about the glass's. The melts were cooled under a load, which was chosen to bring six trial glasses near their measured densities. So fast a quench leaves more disorder than a real glass has, and the composition may really crystallise or unmix. VASP then calculated the cells in r²SCAN+rVV10 at one k-point, without spin. A cell counts as relaxed if no force is over 0.15 eV/Å. A learned potential proposes how the ions follow a strain or a field, and directions in which it slides are pinned. That can leave one cell's modulus a fifth too high. The moduli are Voigt's averages, an upper bound. Neighbours are counted within 0.4 Å of the sum of their covalent radii but not across four-membered rings, and their means are over the atoms. The mean bond length averages each kind of bond's median. The formation energy is from the elements' crystals and molecules, whose runs had their own cutoff and k-meshes, with no correction. The electrons' responses are plain r²SCAN's. The spectrum is of independent electrons on a finer mesh, with the empty bands raised by HSE06's shift. Tauc's line is fitted where α is 100,000 to 400,000 per cm. The index is at 1550 nm, from that spectrum alone. The index leaves out the defects' absorption, below the Tauc gap or under 0.25 eV in r²SCAN. A nearly gapless cell's index can be a fifth from the others'.", "check_against_measurements": {"summary": "Against measurements on chalcogenide films and glasses, this method's mean error, and its root-mean-square error in a change, were: density 3% low and 4% (32 cases, and 1 with no value); Young's modulus 14% low and 20% (32 cases); index 7% high and 11% (18 cases); dielectric constant κ 4% high and 24% (8 cases, and 2 with no value); Tauc gap 22% low and 29% (27 cases). Over amorphous materials of all sorts, they were 1% high and 2% for 50 bond lengths, and 1% high and 13% for 53 coordination numbers. Between like materials the Tauc gap did no better than predicting no change. There were too few cases to judge dielectric constant κ. No formation energy or thermal conductivity was compared.", "properties": {"density": {"bar": "met", "least_change_taken_as_resolved": "10%"}, "Young's modulus": {"bar": "missed, with an error in a change of 20%, against a bar of 13% and 44% for predicting no change", "least_change_taken_as_resolved": "22%"}, "refractive index": {"bar": "missed, with an error in a change of 11%, against a bar of 3.5% and 22% for predicting no change", "least_change_taken_as_resolved": "13%"}, "mean bond length": {"bar": "missed, with an error in a change of 2.7% among films, against a bar of 2% and 22% for predicting no change", "least_change_taken_as_resolved": "4%"}, "mean coordination number": {"bar": "missed, with an error in a change of 13% (15% among films), against a bar of 10% and 69% for predicting no change", "least_change_taken_as_resolved": "17%"}}, "failed": {"Tauc gap, between like materials": "an error in a change of 29%, against a bar of 9% and 24% for predicting no change"}}, "atoms_in_the_cell": {"Ge": 39, "S": 61}, "density_g_per_cm3": 3.098, "youngs_modulus_gpa": 23.229, "mean_coordination": 2.72, "mean_bond_length_angstrom": 2.266, "formation_energy_ev_per_atom": -0.253, "bulk_modulus_gpa": 16.533, "shear_modulus_gpa": 9.175, "failures": [], "structure_from_the_learned_potential": {"cubic_cell_side_angstrom": 13.646, "positions_angstrom": {"Ge": [[2.444, 7.802, 8.282], [5.912, 13.452, 0.28], [8.073, 5.87, 6.239], [8.026, 13.076, 11.246], [11.639, 12.868, 10.83], [9.563, 1.614, 4.793], [5.679, 3.458, 2.886], [3.32, 1.694, 8.289], [3.015, 8.621, 3.527], [11.026, 4.951, 12.539], [6.746, 10.449, 9.399], [11.24, 8.963, 0.294], [1.15, 11.777, 3.322], [1.274, 1.218, 5.32], [3.322, 13.219, 3.068], [12.288, 1.761, 13.035], [9.39, 2.813, 1.41], [8.861, 9.832, 2.677], [0.147, 10.383, 11.86], [13.132, 7.015, 10.594], [0.682, 8.63, 5.34], [10.54, 6.399, 6.584], [5.018, 6.401, 2.142], [6.316, 2.267, 6.439], [1.563, 2.116, 1.102], [7.86, 6.183, 0.199], [3.194, 4.822, 6.308], [4.992, 5.555, 12.445], [7.049, 10.383, 12.987], [1.464, 12.864, 9.94], [9.644, 8.633, 8.992], [12.505, 1.261, 3.075], [3.425, 9.897, 9.655], [9.364, 5.354, 9.481], [11.552, 7.804, 3.722], [6.959, 12.592, 3.659], [3.285, 5.027, 10.155], [8.377, 3.471, 7.284], [1.033, 8.127, 0.693]], "S": [[8.584, 10.501, 8.222], [10.128, 2.058, 6.856], [5.072, 7.894, 3.78], [7.618, 13.431, 1.746], [3.044, 0.816, 10.281], [7.004, 1.082, 12.432], [3.242, 4.162, 12.186], [11.889, 2.744, 1.448], [9.321, 7.861, 3.624], [4.66, 7.311, 0.131], [1.193, 8.476, 11.473], [5.39, 3.968, 5.283], [1.51, 7.014, 4.003], [4.249, 3.741, 8.52], [0.293, 0.135, 1.833], [6.768, 4.361, 12.852], [10.811, 8.552, 7.016], [11.306, 5.193, 8.407], [11.626, 13.297, 13.038], [9.307, 3.475, 3.678], [2.447, 10.05, 5.17], [6.805, 9.032, 11.237], [9.692, 6.352, 11.454], [12.047, 6.008, 4.928], [5.136, 9.886, 8.033], [2.68, 9.629, 1.622], [4.003, 6.846, 6.936], [10.834, 2.87, 11.755], [13.131, 0.29, 9.579], [10.756, 0.043, 3.74], [1.317, 2.031, 7.403], [9.744, 0.017, 9.928], [7.963, 6.77, 8.463], [13.325, 10.15, 0.388], [0.752, 2.079, 12.576], [10.649, 10.677, 1.795], [1.942, 11.38, 8.431], [4.068, 0.789, 1.186], [0.339, 8.103, 7.423], [6.3, 12.544, 9.997], [8.306, 3.414, 9.53], [4.852, 6.549, 10.428], [12.584, 9.668, 4.444], [7.524, 0.579, 5.232], [7.026, 5.53, 2.496], [3.713, 4.646, 2.37], [0.489, 12.848, 5.335], [7.124, 9.355, 1.339], [1.541, 12.084, 12.026], [8.261, 11.014, 4.484], [13.366, 2.665, 4.532], [13.103, 5.684, 12.554], [5.134, 11.528, 13.216], [8.867, 11.588, 12.659], [3.138, 1.551, 4.172], [9.92, 5.1, 0.895], [4.933, 11.906, 3.96], [4.914, 0.649, 7.155], [1.405, 5.818, 9.262], [12.31, 7.342, 1.712], [11.937, 10.639, 10.648]]}}, "structure_relaxed_by_dft": {"cubic_cell_side_angstrom": 13.691, "positions_angstrom": {"Ge": [[2.447, 7.818, 8.283], [5.926, 13.549, 0.266], [8.147, 5.92, 6.261], [8.034, 13.116, 11.309], [11.658, 12.891, 10.88], [9.597, 1.599, 4.793], [5.683, 3.43, 2.946], [3.319, 1.68, 8.32], [3.049, 8.704, 3.472], [11.039, 4.952, 12.588], [6.775, 10.459, 9.483], [11.238, 8.939, 0.3], [1.163, 11.865, 3.267], [1.287, 1.237, 5.304], [3.327, 13.316, 3.026], [12.314, 1.748, 13.066], [9.392, 2.783, 1.374], [8.872, 9.878, 2.679], [0.146, 10.42, 11.967], [13.173, 7.027, 10.7], [0.705, 8.68, 5.308], [10.594, 6.446, 6.625], [5.057, 6.414, 2.167], [6.365, 2.245, 6.516], [1.554, 2.148, 1.053], [7.905, 6.223, 0.246], [3.228, 4.786, 6.354], [5.033, 5.573, 12.481], [7.062, 10.429, 13.063], [1.443, 12.896, 9.986], [9.733, 8.679, 9.052], [12.549, 1.242, 3.06], [3.424, 9.909, 9.689], [9.39, 5.39, 9.511], [11.57, 7.843, 3.728], [6.977, 12.669, 3.653], [3.269, 5.039, 10.212], [8.454, 3.488, 7.296], [1.087, 8.172, 0.691]], "S": [[8.604, 10.537, 8.303], [10.191, 2.054, 6.858], [5.104, 7.951, 3.77], [7.633, 13.536, 1.744], [2.995, 0.837, 10.327], [7.026, 1.123, 12.454], [3.278, 4.163, 12.247], [11.9, 2.714, 1.427], [9.324, 7.921, 3.68], [4.689, 7.317, 0.142], [1.227, 8.501, 11.62], [5.472, 3.982, 5.35], [1.516, 7.106, 3.898], [4.25, 3.731, 8.572], [0.274, 0.114, 1.788], [6.843, 4.415, 12.845], [10.836, 8.613, 7.039], [11.352, 5.24, 8.462], [11.656, 13.322, 13.087], [9.358, 3.456, 3.668], [2.489, 10.089, 5.154], [6.809, 9.055, 11.327], [9.76, 6.395, 11.481], [12.076, 6.046, 4.94], [5.163, 9.892, 8.108], [2.782, 9.696, 1.534], [4.023, 6.83, 6.978], [10.841, 2.862, 11.798], [13.147, 0.276, 9.625], [10.802, 0.018, 3.751], [1.31, 1.995, 7.414], [9.761, 0.002, 9.984], [7.972, 6.787, 8.485], [13.334, 10.158, 0.437], [0.729, 2.115, 12.583], [10.665, 10.698, 1.786], [1.947, 11.426, 8.461], [4.078, 0.857, 1.147], [0.353, 8.061, 7.371], [6.291, 12.557, 10.083], [8.35, 3.419, 9.556], [4.848, 6.561, 10.459], [12.636, 9.719, 4.419], [7.552, 0.565, 5.268], [7.059, 5.515, 2.514], [3.739, 4.673, 2.416], [0.504, 12.901, 5.284], [7.127, 9.366, 1.35], [1.532, 12.136, 12.093], [8.286, 11.09, 4.476], [13.431, 2.681, 4.481], [13.13, 5.659, 12.628], [5.155, 11.605, 13.291], [8.881, 11.644, 12.743], [3.174, 1.586, 4.191], [9.951, 5.083, 0.909], [4.938, 11.974, 3.903], [4.922, 0.629, 7.189], [1.391, 5.837, 9.335], [12.285, 7.318, 1.724], [11.99, 10.657, 10.716]]}}, "run_times": ["melt and quench on a learned NEP in LAMMPS, and an anneal on PET-MAD-S 1.6, 6 runs (100 atoms): 993 to 1,703 s each on 4 vCPUs (AMD EPYC).", "r²SCAN+rVV10 relaxation in VASP, 6 runs (100 atoms): 307 to 1,645 s each on 16 vCPUs (AMD EPYC, Intel Xeon).", "r²SCAN response to a field in VASP, 4 runs (100 atoms): 1,310 to 2,138 s each on 16 vCPUs (AMD EPYC, Intel Xeon).", "r²SCAN+rVV10 elastic constants in VASP, 6 runs (100 atoms): 597 to 1,232 s each on 16 vCPUs (AMD EPYC, Intel Xeon).", "HSE06 levels in VASP, 4 runs (100 atoms): 125 to 204 s each on 16 vCPUs (AMD EPYC, Intel Xeon).", "r²SCAN optical spectrum in VASP, 4 runs (100 atoms): 382 to 591 s each on 16 vCPUs (AMD EPYC, Intel Xeon).", "r²SCAN+rVV10 force constants in VASP, 3 runs (100 atoms): 404 to 916 s each on 16 vCPUs (AMD EPYC, Intel Xeon)."]}